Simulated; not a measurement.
{"material": "amorphous Hf₅₂Al₃₃Si₁₅ oxide", "family": "amorphous high-κ oxides", "design": {"base": "Hf", "second": "Si", "second_percent": 15, "third": "Al", "third_percent": 33, "fourth": null, "fourth_percent": 0, "nitrogen": 0}, "nominal_atomic_percent": {"Al": 11.64, "Hf": 18.34, "O": 64.73, "Si": 5.29}, "method": "One cell of this glass, which learned potentials quenched from the melt and DFT then relaxed. One cell's values scatter about the glass's. Springs kept the hot anions from pairing. So fast a quench leaves more disorder than a real glass has, and the composition may really crystallise or unmix. VASP then calculated the cells in r²SCAN+rVV10 at one k-point, without spin. A cell counts as relaxed if no force is over 0.15 eV/Å. A learned potential proposes how the ions follow a strain or a field, and directions in which it slides are pinned. That can leave one cell's modulus a fifth too high. The moduli are Voigt's averages, an upper bound. Neighbours are counted within 1.32 times the cation's usual distance to its three nearest anions, and their means are over the cations. The mean bond length averages each kind of bond's median. The formation energy is from the elements' crystals and molecules, whose runs had their own cutoff and k-meshes, with no correction. The electrons' responses are plain r²SCAN's. The spectrum is of independent electrons on a finer mesh, with the empty bands raised by HSE06's shift. Tauc's line is fitted where α is 30,000 to 200,000 per cm, and no gap is given where it ends well below the cells' lowest transitions. The index is at 633 nm, from ε∞ in a finite field, with that spectrum's dispersion.", "check_against_measurements": {"summary": "Against measurements on dense films and bulk glasses of oxides and oxynitrides, this method's mean error, and its root-mean-square error in a change, were: density 1% low and 5% (45 cases); Young's modulus 18% low and 21% (29 cases); index 1% high and 3% (34 cases); dielectric constant κ 3% low and 37% (76 cases); Tauc gap 13% low and 23% (31 cases, and 1 with no value). Over amorphous materials of all sorts, they were 1% high and 2% for 50 bond lengths, and 1% high and 13% for 53 coordination numbers. No formation energy or thermal conductivity was compared.", "properties": {"density": {"bar": "met", "least_change_taken_as_resolved": "12%"}, "Young's modulus": {"bar": "missed, with an error in a change of 21% (23% among films), against a bar of 11% and 64% for predicting no change", "least_change_taken_as_resolved": "26%"}, "refractive index": {"bar": "missed, with an error in a change of 4.1% among films, against a bar of 3.5% and 19% for predicting no change", "least_change_taken_as_resolved": "7%"}, "dielectric constant κ": {"bar": "missed, with an error in a change of 37% (45% among films), against a bar of 15% and 90% for predicting no change", "least_change_taken_as_resolved": "57%"}, "Tauc gap": {"bar": "missed, with an error in a change of 23%, against a bar of 9% and 39% for predicting no change", "least_change_taken_as_resolved": "26%"}, "mean bond length": {"bar": "missed, with an error in a change of 2.7% among films, against a bar of 2% and 22% for predicting no change", "least_change_taken_as_resolved": "4%"}, "mean coordination number": {"bar": "missed, with an error in a change of 13% (15% among films), against a bar of 10% and 69% for predicting no change", "least_change_taken_as_resolved": "17%"}}}, "atoms_in_the_cell": {"Al": 12, "Hf": 19, "O": 66, "Si": 5}, "density_g_per_cm3": 6.691, "youngs_modulus_gpa": 129.235, "mean_coordination": 5.472, "mean_bond_length_angstrom": 1.984, "formation_energy_ev_per_atom": -3.437, "static_dielectric_constant": 13.321, "refractive_index": 1.896, "tauc_gap_ev": 5.726, "bulk_modulus_gpa": 121.573, "shear_modulus_gpa": 48.848, "electronic_dielectric_constant": 3.511, "hse06_gap_between_levels_at_gamma_ev": 5.572, "failures": [], "structure_from_the_learned_potential": {"cubic_cell_side_angstrom": 10.717, "positions_angstrom": {"Al": [[9.214, 0.551, 0.053], [10.265, 3.428, 3.913], [0.883, 9.101, 5.245], [10.629, 0.92, 6.005], [8.086, 1.196, 7.659], [0.084, 4.56, 10.059], [8.589, 6.42, 9.844], [5.375, 10.462, 8.273], [4.57, 0.208, 5.41], [2.327, 10.163, 7.541], [6.957, 2.561, 5.186], [0.654, 9.851, 9.962]], "Hf": [[8.458, 8.704, 1.454], [1.042, 3.686, 7.295], [7.421, 10.199, 5.172], [2.088, 1.666, 10.449], [6.349, 2.752, 10.283], [3.012, 10.07, 2.62], [8.579, 5.319, 2.139], [10.512, 6.053, 5.389], [5.716, 7.023, 9.324], [2.623, 6.905, 0.356], [7.706, 1.768, 2.255], [8.891, 9.196, 7.953], [8.089, 4.2, 7.544], [5.377, 10.41, 0.491], [5.772, 7.944, 3.637], [4.73, 5.109, 5.773], [0.95, 7.452, 8.204], [3.485, 4.827, 8.78], [4.483, 2.733, 2.995]], "O": [[2.42, 8.431, 7.396], [5.978, 1.182, 5.622], [0.744, 3.355, 0.441], [0.393, 1.888, 7.306], [7.016, 7.736, 7.886], [6.929, 10.441, 7.406], [1.415, 8.255, 10.262], [5.307, 9.121, 9.522], [4.978, 6.538, 0.605], [0.849, 5.773, 7.088], [2.216, 0.04, 9.195], [1.282, 6.512, 4.141], [3.063, 4.383, 6.877], [4.008, 6.688, 4.189], [2.872, 2.67, 1.504], [8.713, 0.238, 9.046], [4.023, 10.682, 7.09], [1.268, 0.23, 2.468], [9.424, 0.46, 2.041], [5.469, 9.427, 5.009], [2.244, 3.085, 9.014], [7.297, 10.39, 0.977], [5.717, 1.727, 1.361], [8.208, 2.04, 0.271], [10.381, 9.732, 4.115], [7.299, 2.588, 8.529], [8.384, 2.492, 6.337], [1.352, 10.578, 6.073], [7.514, 7.54, 10.716], [2.151, 5.337, 1.406], [10.021, 4.109, 8.511], [10.542, 1.582, 4.309], [5.424, 0.98, 9.565], [9.386, 5.147, 3.951], [9.517, 5.375, 0.222], [6.894, 4.457, 0.936], [2.626, 7.916, 2.17], [9.134, 0.06, 6.482], [0.291, 0.832, 10.53], [9.758, 9.451, 0.146], [8.242, 8.468, 5.965], [7.362, 5.402, 9.057], [2.431, 8.841, 4.377], [6.658, 6.27, 2.617], [0.029, 7.937, 6.209], [3.649, 6.812, 9.353], [4.934, 9.185, 2.195], [1.054, 3.69, 3.112], [7.482, 8.95, 3.402], [6.47, 2.928, 3.506], [3.388, 0.176, 0.829], [3.842, 0.73, 3.862], [9.038, 3.245, 2.565], [0.137, 9.476, 8.307], [9.579, 7.355, 8.755], [9.335, 7.137, 2.18], [1.468, 5.66, 9.586], [4.589, 4.541, 2.22], [7.958, 1.007, 4.105], [6.238, 6.763, 5.395], [4.8, 3.91, 9.876], [4.111, 3.581, 4.681], [0.068, 3.964, 5.56], [8.552, 5.942, 6.473], [6.45, 4.069, 6.098], [5.061, 5.765, 7.728]], "Si": [[7.433, 7.137, 6.415], [1.705, 3.824, 1.702], [5.701, 5.42, 1.542], [2.577, 7.312, 3.718], [10.559, 0.333, 3.196]]}}, "structure_relaxed_by_dft": {"cubic_cell_side_angstrom": 10.682, "positions_angstrom": {"Al": [[9.123, 0.473, 0.01], [10.245, 3.446, 3.948], [1.053, 8.893, 5.39], [10.616, 0.841, 5.911], [8.093, 1.112, 7.623], [0.106, 4.507, 10.076], [8.544, 6.348, 9.8], [5.354, 10.438, 8.212], [4.464, 0.153, 5.359], [2.269, 10.124, 7.536], [6.901, 2.524, 5.164], [0.676, 9.836, 9.987]], "Hf": [[8.442, 8.68, 1.444], [1.023, 3.649, 7.279], [7.343, 10.186, 5.139], [2.049, 1.667, 10.478], [6.369, 2.76, 10.225], [2.985, 10.083, 2.561], [8.568, 5.323, 2.124], [10.362, 6.107, 5.478], [5.686, 7.014, 9.281], [2.652, 6.872, 0.4], [7.744, 1.808, 2.251], [9.0, 9.054, 7.772], [8.122, 4.117, 7.49], [5.381, 10.402, 0.449], [5.718, 7.933, 3.582], [4.705, 5.066, 5.759], [0.985, 7.406, 8.267], [3.455, 4.806, 8.758], [4.511, 2.699, 2.987]], "O": [[2.263, 8.385, 7.078], [5.87, 1.159, 5.523], [0.737, 3.347, 0.554], [0.359, 1.866, 7.206], [7.023, 7.689, 7.861], [6.882, 10.405, 7.313], [1.5, 8.26, 10.243], [5.277, 9.097, 9.457], [4.924, 6.507, 0.594], [0.868, 5.775, 7.075], [2.232, 0.061, 9.188], [1.193, 7.01, 4.433], [3.043, 4.326, 6.859], [3.938, 6.637, 4.134], [2.877, 2.687, 1.552], [8.73, 0.114, 8.956], [3.981, 10.595, 7.066], [1.247, 0.283, 2.34], [9.346, 0.361, 2.095], [5.415, 9.365, 4.971], [2.167, 3.104, 9.032], [7.334, 10.335, 0.788], [5.751, 1.708, 1.351], [8.221, 2.026, 0.26], [10.537, 9.664, 4.162], [7.344, 2.526, 8.504], [8.322, 2.41, 6.304], [1.384, 10.537, 6.051], [7.466, 7.459, 10.677], [2.119, 5.361, 1.502], [10.02, 4.078, 8.516], [10.519, 1.576, 4.261], [5.43, 0.997, 9.496], [9.446, 5.224, 3.907], [9.474, 5.318, 0.226], [6.876, 4.432, 0.928], [2.535, 7.945, 2.183], [9.119, 0.002, 6.395], [0.245, 0.85, 10.49], [9.795, 9.381, 0.185], [8.11, 8.397, 5.83], [7.347, 5.307, 8.994], [2.66, 8.98, 4.377], [6.64, 6.268, 2.592], [10.473, 8.011, 6.394], [3.593, 6.825, 9.28], [4.903, 9.161, 2.118], [1.119, 3.74, 3.248], [7.414, 8.948, 3.327], [6.498, 2.977, 3.481], [3.41, 0.256, 0.79], [3.817, 0.755, 3.8], [9.071, 3.272, 2.567], [0.24, 9.44, 8.328], [9.607, 7.278, 8.777], [9.346, 7.121, 2.136], [1.478, 5.635, 9.633], [4.575, 4.528, 2.228], [7.913, 1.036, 4.098], [6.142, 6.698, 5.346], [4.786, 3.911, 9.848], [4.121, 3.534, 4.675], [10.559, 4.006, 5.637], [8.467, 5.919, 6.45], [6.43, 4.033, 6.102], [5.029, 5.757, 7.701]], "Si": [[7.323, 7.095, 6.364], [1.716, 3.834, 1.798], [5.681, 5.395, 1.534], [2.584, 7.437, 3.754], [10.558, 0.275, 3.191]]}}, "run_times": ["melt and quench on the learned potential PET-MAD-S 1.6 (with VASP's single points, to correct its pressure), 6 runs (97 to 102 atoms): 6,352 to 9,138 s each on 4 vCPUs (AMD EPYC).", "r²SCAN+rVV10 relaxation in VASP, 6 runs (97 to 102 atoms): 208 to 1,040 s each on 16 vCPUs (AMD EPYC, Intel Xeon).", "r²SCAN response to a field in VASP, 4 runs (99 to 102 atoms): 1,426 to 2,015 s each on 16 vCPUs (AMD EPYC).", "r²SCAN+rVV10 force constants in VASP, 4 runs (99 to 102 atoms): 504 to 918 s each on 16 vCPUs (AMD EPYC).", "r²SCAN+rVV10 elastic constants in VASP, 6 runs (97 to 102 atoms): 820 to 1,168 s each on 16 vCPUs (AMD EPYC).", "HSE06 levels in VASP, 4 runs (99 to 102 atoms): 141 to 249 s each on 16 vCPUs (AMD EPYC, Intel Xeon).", "r²SCAN optical spectrum in VASP, 4 runs (99 to 102 atoms): 407 to 681 s each on 16 vCPUs (AMD EPYC)."]}